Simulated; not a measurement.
{"formula": "BaZn3In2O7", "space_group": "P6_3mc", "property": "phonon spectrum", "method": {"name": "harmonic phonons by finite displacements in r²SCAN", "program": "Our DFT code for the forces and phonopy 4.13 for the interpolation, with our own scripts for the force constants and sums", "known_error": "In our tests of r²SCAN, 11 of 136 crystals with a measured structure had an imaginary mode, and in 7 crystals whose lowest mode was at 20i to 73i cm⁻¹, VASP's lay within 9 cm⁻¹ of it."}, "notes": ["The force constants are from frozen waves at 4 distinct wavevectors, on a superlattice that is at least 12 Å across.", "The LO–TO splitting is from Born charges and ε∞ found by perturbation theory in our DFT code with r²SCAN.", "The zone's boundary is listed only where a wave doubles the cell.", "The dispersion's lines are in the reciprocal axes of the conventional cell, and run from Γ up to the wave that doubles the primitive cell. A point with * is interpolated, which is least sure for the lowest branches, and can make a real mode imaginary. At ζ = 0 the longitudinal modes have their shift for that direction.", "A negative frequency is an imaginary one.", "The remaining notes are on the crystal's structure and ground state.", "The gap of an oxide of Zn, Cd, In or tetravalent Sn in r²SCAN is often half the real one."], "caution": "Some of these results are doubtful; see the notes after them.", "values": {"has_imaginary_modes": true, "most_imaginary_frequency_cm-1": -95, "most_imaginary_at": "Γ", "highest_frequency_cm-1": 646, "optical_frequencies_at_gamma_cm-1": [-95, -65, -48, -48, -28, -28, 52, 52, 68, 68, 68, 68, 74, 79, 90, 107, 107, 109, 116, 116, 117, 133, 133, 139, 142, 142, 168, 168, 170, 177, 177, 182, 215, 215, 215, 215, 223, 240, 245, 245, 245, 246, 246, 261, 302, 428, 428, 429, 429, 451, 457, 457, 478, 478, 497, 497, 509, 509, 511, 511, 515, 533, 548, 548, 552, 552, 573, 573, 581, 582, 582, 611, 612, 640, 646], "frequencies_at_zone_boundary_cm-1": {"A": [-82, -82, -30, -30, -30, -30, 42, 42, 42, 42, 69, 69, 69, 69, 71, 71, 95, 95, 113, 113, 113, 113, 114, 114, 124, 124, 124, 124, 132, 132, 188, 188, 188, 188, 206, 206, 206, 206, 222, 222, 247, 247, 247, 247, 254, 254, 292, 292, 430, 430, 430, 430, 468, 468, 468, 468, 497, 497, 508, 508, 508, 508, 521, 521, 550, 550, 550, 550, 578, 578, 578, 578, 578, 578, 613, 613, 644, 644], "M": [-72, -25, 32, 33, 56, 60, 62, 69, 73, 75, 84, 85, 86, 96, 102, 105, 108, 110, 110, 117, 117, 123, 135, 141, 143, 151, 153, 156, 165, 167, 169, 171, 176, 179, 191, 193, 194, 210, 219, 223, 225, 227, 230, 235, 238, 246, 292, 314, 437, 437, 443, 456, 460, 466, 466, 480, 493, 498, 499, 507, 511, 516, 535, 536, 549, 553, 554, 557, 564, 565, 572, 582, 592, 600, 615, 622, 640, 644], "L": [-49, -49, 31, 31, 52, 52, 60, 60, 75, 75, 76, 76, 91, 91, 101, 101, 107, 107, 124, 124, 125, 125, 141, 141, 150, 150, 151, 151, 168, 168, 171, 171, 178, 178, 185, 185, 198, 198, 209, 209, 232, 232, 237, 237, 246, 246, 303, 303, 436, 436, 456, 456, 463, 463, 465, 465, 499, 499, 503, 503, 523, 523, 526, 526, 551, 551, 553, 553, 569, 569, 576, 576, 596, 596, 620, 620, 641, 641]}, "dispersion_cm-1": {"(ζ, 0, 0)": {"ζ = 0": [-95, -65, -48, -29, -28, -28, 0, 0, 0, 52, 52, 68, 68, 68, 74, 79, 88, 90, 107, 107, 109, 116, 117, 117, 133, 133, 139, 142, 142, 168, 170, 173, 177, 177, 182, 215, 215, 215, 223, 240, 241, 245, 245, 246, 246, 261, 265, 302, 428, 428, 429, 451, 457, 457, 470, 478, 483, 497, 497, 509, 509, 511, 515, 522, 533, 548, 548, 552, 568, 573, 581, 582, 582, 611, 612, 626, 640, 646], "ζ = 1/4*": [-71, -59, -22, 23, 36, 42, 43, 62, 63, 65, 71, 73, 76, 83, 90, 91, 100, 104, 106, 114, 116, 117, 119, 132, 134, 134, 136, 145, 153, 157, 161, 180, 184, 184, 193, 195, 205, 217, 226, 228, 234, 237, 238, 242, 242, 251, 279, 309, 432, 433, 443, 447, 458, 461, 472, 477, 489, 498, 501, 507, 507, 514, 521, 525, 543, 549, 552, 559, 566, 570, 578, 581, 585, 607, 611, 624, 641, 645], "ζ = 1/2": [-72, -25, 32, 33, 56, 60, 62, 69, 73, 75, 84, 85, 86, 96, 102, 105, 108, 110, 110, 117, 117, 123, 135, 141, 143, 151, 153, 156, 165, 167, 169, 171, 176, 179, 191, 193, 194, 210, 219, 223, 225, 227, 230, 235, 238, 246, 292, 314, 437, 437, 443, 456, 460, 466, 466, 480, 493, 498, 499, 507, 511, 516, 535, 536, 549, 553, 554, 557, 564, 565, 572, 582, 592, 600, 615, 622, 640, 644]}, "(ζ, ζ, 0)": {"ζ = 0": [-95, -65, -48, -29, -28, -28, 0, 0, 0, 52, 52, 68, 68, 68, 74, 79, 88, 90, 107, 107, 109, 116, 117, 117, 133, 133, 139, 142, 142, 168, 170, 173, 177, 177, 182, 215, 215, 215, 223, 240, 241, 245, 245, 246, 246, 261, 265, 302, 428, 428, 429, 451, 457, 457, 470, 478, 483, 497, 497, 509, 509, 511, 515, 522, 533, 548, 548, 552, 568, 573, 581, 582, 582, 611, 612, 626, 640, 646], "ζ = 1/3*": [-65, 43, 43, 48, 53, 59, 59, 76, 79, 79, 82, 93, 93, 98, 98, 112, 116, 120, 120, 123, 123, 123, 130, 130, 137, 137, 155, 158, 158, 162, 177, 177, 185, 185, 195, 198, 198, 199, 207, 217, 217, 219, 236, 237, 237, 239, 305, 305, 441, 448, 448, 459, 459, 467, 467, 468, 488, 488, 495, 509, 527, 534, 534, 541, 541, 548, 554, 554, 565, 569, 569, 582, 597, 597, 619, 619, 641, 641], "ζ = 1/2": [-72, -25, 32, 33, 56, 60, 62, 69, 73, 75, 84, 85, 86, 96, 102, 105, 108, 110, 110, 117, 117, 123, 135, 141, 143, 151, 153, 156, 165, 167, 169, 171, 176, 179, 191, 193, 194, 210, 219, 223, 225, 227, 230, 235, 238, 246, 292, 314, 437, 437, 443, 456, 460, 466, 466, 480, 493, 498, 499, 507, 511, 516, 535, 536, 549, 553, 554, 557, 564, 565, 572, 582, 592, 600, 615, 622, 640, 644]}, "(0, 0, ζ)": {"ζ = 0": [-95, -65, -48, -48, -28, -28, 0, 0, 0, 52, 52, 68, 68, 68, 68, 74, 90, 94, 107, 107, 109, 116, 116, 117, 133, 133, 142, 142, 144, 168, 168, 170, 177, 177, 182, 215, 215, 215, 215, 239, 245, 245, 245, 246, 246, 261, 279, 302, 428, 428, 429, 429, 457, 457, 478, 478, 497, 497, 509, 509, 511, 511, 515, 527, 548, 548, 552, 552, 573, 573, 575, 581, 582, 582, 612, 615, 642, 646], "ζ = 1/4*": [-91, -71, -40, -40, -28, -28, 20, 20, 42, 53, 53, 67, 67, 69, 69, 75, 93, 95, 109, 109, 111, 114, 114, 116, 128, 128, 133, 133, 139, 146, 176, 176, 184, 184, 203, 211, 211, 212, 212, 235, 246, 246, 247, 247, 248, 259, 283, 299, 429, 429, 430, 430, 460, 460, 475, 475, 497, 497, 508, 508, 510, 510, 517, 525, 549, 549, 552, 552, 575, 575, 576, 580, 581, 581, 612, 614, 643, 646], "ζ = 1/2": [-82, -82, -30, -30, -30, -30, 42, 42, 42, 42, 69, 69, 69, 69, 71, 71, 95, 95, 113, 113, 113, 113, 114, 114, 124, 124, 124, 124, 132, 132, 188, 188, 188, 188, 206, 206, 206, 206, 222, 222, 247, 247, 247, 247, 254, 254, 292, 292, 430, 430, 430, 430, 468, 468, 468, 468, 497, 497, 508, 508, 508, 508, 521, 521, 550, 550, 550, 550, 578, 578, 578, 578, 578, 578, 613, 613, 644, 644]}}, "density_of_states": {"bin_width_cm-1": 40, "percent_of_modes": [3, 9, 11, 11, 9, 9, 4, 2, 0, 0, 2, 8, 7, 8, 7, 3, 3], "percent_imaginary": 3.0}, "mean_frequency_cm-1": null, "zero_point_energy_meV_per_atom": null, "vibrational_entropy_J_per_K_mol_atoms": null, "isochoric_heat_capacity_J_per_K_mol_atoms": null}, "structure": {"cell": {"a": 6.354, "c": 10.337}, "sites": [["Ba", "2b", "1/3", "2/3", 0], ["Zn", "6c", 0.1766, 0.8234, 0.3407], ["In", "2a", 0, 0, 0.0982], ["In", "2b", "1/3", "2/3", 0.6567], ["O", "2a", 0, 0, 0.2985], ["O", "6c", 0.1744, 0.8256, 0.5313], ["O", "6c", 0.4921, 0.5079, 0.7824]], "relaxed_in": "r²SCAN", "starting_structure": "a calculated one from the Open Quantum Materials Database"}, "ground_state": {"method": "r²SCAN", "program": "our DFT code", "energy_above_hull_meV_per_atom": 28, "magnetic_order": "none"}, "notes_on_the_results": {"notes": ["There are imaginary modes at 4 of the 4 wavevectors that were calculated. The lowest calculated mode is 95i cm⁻¹ at Γ. It has 92% of its kinetic energy on O, and moves the atoms mostly perpendicular to c. O moves furthest. So the crystal would distort at 0 K, unless zero-point motion prevents it. Heat can make such a structure stable, which harmonic phonons can't show.", "The optical frequencies at Γ are without the shift of the longitudinal modes, which takes none above the highest.", "The sums over the modes don't count as values, since they need every mode to be real. With every imaginary mode, which is 3.0% of all, taken as a real one of the same size, the sums over the zone give a mean frequency of 292 cm⁻¹, a zero-point energy of 54.2 meV per atom, and at 298 K an entropy of 27.0 and a heat capacity of 20.3 J/(K·mol of atoms). The lowest gap in the spectrum runs from 314 to 428 cm⁻¹."]}, "run_times": {"this_property": ["Our DFT code, r²SCAN single point (26 atoms, 144 k-points): 42 s on 4 vCPUs (Intel Xeon).", "Our DFT code, r²SCAN single point, 76 runs: from 24 s (26 atoms, 144 k-points) to 80 s (52 atoms, 72 k-points) on 16 vCPUs (AMD EPYC), summing to 68 min.", "Our DFT code, r²SCAN DFPT permittivity and Born charges with their ground state (26 atoms, 75 k-points, further k-points of its own for the field's response): 1.8 min on 16 vCPUs (AMD EPYC).", "phonopy, phonon spectrum and thermal properties from given force constants (26 atoms): 6 s on 4 vCPUs (AMD EPYC).", "phonopy, phonon density of states from given force constants (26 atoms): 3 s on 4 vCPUs (AMD EPYC).", "phonopy, phonon dispersion from given force constants (26 atoms): 2 s on 4 vCPUs (AMD EPYC).", "Together these used 19 vCPU-hours."]}}